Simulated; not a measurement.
{"series": "Single impacts of Ar at 25 eV on hydroxylated monoclinic HfO₂(-111), with 2.3 terminal OH and 2.3 bridging OH per nm², after adding 6.1 HF per nm², along the normal", "what_changes": "the aim", "about": "These values are gathered from the members' own records, and the series may have further members that aren't given here. A pair of members is compared in the methods that have both. The methods disagree on it if two put it in opposite orders, each by more than any stated margin, and it's otherwise too close to tell if one is within that margin. Signs are counted likewise. A percentage is null where the mean size is within the margin. Agreement between methods doesn't show that they're right.", "quantities": [{"quantity": "the projectile's greatest depth beneath the host's highest atom, in Å", "methods_and_checks": ["Each value is from one trajectory of a neutral atom into a slab at rest, by Born–Oppenheimer dynamics in VASP in the functional that is named. It hasn't been checked against measurements."], "members": [{"member": "a point 0.1 Å from the highest Hf atom", "note": "Its own record lists a doubt.", "r²SCAN": -0.07}, {"member": "point 1 of an evenly scattered sequence", "note": "Its own record lists a doubt.", "r²SCAN": 0.15}]}, {"quantity": "the greatest kinetic energy of any of the slab's atoms, in eV", "methods_and_checks": ["Each value is from one trajectory of a neutral atom into a slab at rest, by Born–Oppenheimer dynamics in VASP in the functional that is named. It hasn't been checked against measurements."], "members": [{"member": "a point 0.1 Å from the highest Hf atom", "note": "Its own record lists a doubt.", "r²SCAN": 13.31}, {"member": "point 1 of an evenly scattered sequence", "note": "Its own record lists a doubt.", "r²SCAN": 6.55}]}, {"quantity": "the potential energy at the step with the greatest force on the projectile, in eV", "methods_and_checks": ["Single points in VASP on structures from one r²SCAN trajectory for each member, counted from the slab at rest and the projectile far away. All the methods share those structures, and what an impact leaves is partly chance, so their agreement doesn't make a jump between members a trend. No such energy has been checked against a measurement."], "members": [{"member": "a point 0.1 Å from the highest Hf atom", "note": "Its own record lists a doubt.", "r²SCAN": 9.25, "r²SCAN+rVV10": 9.11, "PBEsol": 8.77, "RPBE": 9.81}, {"member": "point 1 of an evenly scattered sequence", "note": "Its own record lists a doubt.", "r²SCAN": 8.65, "r²SCAN+rVV10": 8.49, "PBEsol": 8.04, "RPBE": 9.21}], "agreement": {"margin": 0.2, "all methods": {"on_each_member's_sign": {"agree": 2, "disagree": 0}, "on_each_pair's_order": {"agree": 1, "disagree": 0}}, "r²SCAN+rVV10 against r²SCAN": {"on_each_member's_sign": {"agree": 2, "disagree": 0}, "on_each_pair's_order": {"agree": 1, "disagree": 0}, "mean_difference": -0.15, "mean_absolute_difference_as_percent_of_the_mean_size": 1.7, "mean_absolute_difference_in_changes_between_members_as_percent_of_their_mean_size": 3.3}, "PBEsol against r²SCAN": {"on_each_member's_sign": {"agree": 2, "disagree": 0}, "on_each_pair's_order": {"agree": 1, "disagree": 0}, "mean_difference": -0.545, "mean_absolute_difference_as_percent_of_the_mean_size": 6.1, "mean_absolute_difference_in_changes_between_members_as_percent_of_their_mean_size": 21.7}, "RPBE against r²SCAN": {"on_each_member's_sign": {"agree": 2, "disagree": 0}, "on_each_pair's_order": {"agree": 1, "disagree": 0}, "mean_difference": 0.56, "mean_absolute_difference_as_percent_of_the_mean_size": 6.3, "mean_absolute_difference_in_changes_between_members_as_percent_of_their_mean_size": 0.0}}}]}